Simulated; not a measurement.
{"step": "NbBr5* → NbBr4* + Br*", "face": "NbSi₂(10-12)", "about": "Part of a network of reactions for the thermal atomic layer deposition of NbSi2 on itself. The slab was cut from the crystal at rev-vdW-DF2's lattice (a = 4.810, c = 6.607 Å), and is 7.6 Å thick, with its lowest 52% of atoms held and Si outermost. In rev-vdW-DF2 it had the lowest surface energy, by only 1 to 3%, of 24 endings of 6 low-index faces that aren't polar, each in its smallest cell, at chemical potentials midway between those of the film's equilibria with its two neighbouring solids. In rev-vdW-DF2's tests of this slab with Cl, CO and an adatom, a finer k-mesh than the energies' moved an energy of adsorption by up to 0.006 eV (0.5%), a wider cell (where the site was the same) by 0.01 eV (1.0%), and more held layers by 0.03 eV (2.5%), where the percentages are of those energies' mean size.", "method": "Plane-wave PAW DFT in our DFT code. rev-vdW-DF2 made the structures and vibrations, from starts that learned potentials proposed, and r²SCAN+rVV10, optB88-vdW and RPBE are single points on those structures. optB88-vdW is close kin to rev-vdW-DF2, so their agreement shows little, and RPBE has no dispersion, so it binds large fragments too weakly. A star marks what is adsorbed. Each fragment is alone in its cell on a clean face, where a film that grows is crowded and rough. Energies are electronic, with no zero-point energy unless they say so. The slab is Nb27Si60, with its lowest 45 atoms held, in a cell of 1.53 nm² by 25 Å, with a dipole correction. Its k-mesh is 2×2 shifted for structures and 3×3 shifted for energies, which are extrapolated from a Gaussian smearing of 0.2 eV. Each energy had a search for lower electronic states. rev-vdW-DF2's also tested for a magnet, and the other methods have spin only where it found one. Wavenumbers are with the slab held still, so by the reduced mass the stretch of a bond to one of its atoms is too low, by up to about half where that atom is much the lighter. Reactants and products are each at their lowest found, and apart, from runs that aren't among those timed here. For a metal complex that any cycle doses, a whole silane, H2, O2, O3 and N2O, that is only among the forms in which it lands from the gas. Free molecules and solids were relaxed in rev-vdW-DF2 too, in cells and meshes of their own, and each method has one cutoff for them and the slab. Atoms count as bonded within 1.22 times the sum of their covalent radii plus 0.1 Å, and hollows of different stacking aren't told apart.", "search": "The learned potential PET-MAD began 18 scans and 40 guesses with the bonds half made, and refined the lowest, which it also tried at 24 other places. Another learned potential climbed from 32 copies of the lowest tops. DFT tried 3 of the lowest paths, and a lower one may exist. Moves between sites and conformers are taken to be faster than the step. One calculator jumped between all these structures, which is the likely cause of any warning on its trajectory's energy.", "known_errors": ["Against 15 barriers of small molecules on Ru, Rh, Ir and NiAl, derived from measurements (three are those of functionals that match molecular beams, one of them RPBE), the mean absolute error was 0.41 eV (46% of the mean size) in rev-vdW-DF2, 0.50 (55%) in r²SCAN+rVV10, 0.35 (39%) in optB88-vdW and 0.16 (18%) in RPBE. On average rev-vdW-DF2 put the 7 from the gas 0.56 eV (77%) too low, the 5 splittings on the surface 0.29 eV (31%) too low and the 3 recombinations 0.28 eV (22%) too high. In rev-vdW-DF2, 29 differences between them of over 0.2 eV (0.87 on average) were 58% off, and 86% had the right sign. So rev-vdW-DF2 missed our pass mark (0.2 eV and 25%, with differences under 50% off and 85% right in sign). RPBE met it. Trends between faces are barely tested. No measured case had a halogen, a precursor or a large ligand, or was on Mo or a silicide.", "In all 26 whole reactions that were checked against tabulated enthalpies (of metal halides, carbonyls and RuO₄), all four methods put the way from the gaseous precursor to the film too far uphill, by a mean 1.6 to 1.9 eV a molecule (47% to 57% of the mean size). Their spread doesn't show this error, and how it's shared among the steps is unknown.", "A random 162 steps were searched again on PET-MAD alone, about three times as hard and from another seed. In rev-vdW-DF2 its top was over 0.1 eV lower (about 14% of a typical barrier) in 24, and that much higher in 11. Only 10 of the lower ones were converged saddles that lead to the products, and those were at most 0.5 eV lower.", "As a test of the program alone, VASP made r²SCAN+rVV10 single points on the same structures for 1099 steps of smaller fragments without spin. Its barriers differed from our DFT code's by a mean 0.004 eV (0.6% of their mean size), and by at most 0.03."], "outcome": "The top is a saddle that was converged on DFT's forces, with a negative curvature along its mode. DFT relaxations from its two sides gave the structures before and after it. Those could stop at 0.05 eV/Å, so either may be a shelf and no true minimum.", "top_above_the_reactants_eV": {"rev-vdW-DF2": 0.13, "r²SCAN+rVV10": 0.11, "optB88-vdW": 0.13, "RPBE": 0.12, "range": "0.02 eV, 16% of their mean size (0.02 eV without RPBE)"}, "top_above_the_free_molecule_eV": {"rev-vdW-DF2": -2.76, "r²SCAN+rVV10": -2.86, "optB88-vdW": -2.61, "RPBE": -0.96, "range": "1.90 eV, 83% of their mean size (0.25 eV without RPBE)", "signs": "agree"}, "reaction_energy_eV": {"rev-vdW-DF2": -0.97, "r²SCAN+rVV10": -1.09, "optB88-vdW": -0.92, "RPBE": -1.0, "range": "0.17 eV, 17% of their mean size (0.17 eV without RPBE)", "signs": "agree"}, "rates": {"about": "By transition-state theory, at kT/h over the highest in free energy of the top and the two sides, with no tunnelling, diffusion or count of equivalent paths. Where two fragments meet, a constant is per site, and is to be multiplied by both coverages. The adsorbate's atoms vibrate harmonically on a rigid slab, with imaginary modes and those under 50 cm⁻¹ raised to that, which understates the entropy of what is loosely bound.", "°C": [200, 300, 400], "forward": {"rev-vdW-DF2_zero_point_change_to_the_top_eV": -0.01, "rev-vdW-DF2_prefactor_over_the_top_at_300_°C_per_s": "4.2e+12", "log10_rate_constant_per_s": {"rev-vdW-DF2": [11.3, 11.5, 11.7], "r²SCAN+rVV10": [11.5, 11.7, 11.9], "optB88-vdW": [11.3, 11.6, 11.8], "RPBE": [11.5, 11.7, 11.8], "range": [0.2, 0.2, 0.2], "range_without_RPBE": [0.2, 0.2, 0.2]}}, "backward": {"rev-vdW-DF2_zero_point_change_to_the_top_eV": 0.0, "rev-vdW-DF2_prefactor_over_the_top_at_300_°C_per_s": "1.5e+12", "log10_rate_constant_per_s": {"rev-vdW-DF2": [0.4, 2.5, 3.9], "r²SCAN+rVV10": [-0.6, 1.6, 3.2], "optB88-vdW": [1.0, 3.0, 4.4], "RPBE": [0.3, 2.4, 3.8], "range": [1.6, 1.4, 1.2], "range_without_RPBE": [1.6, 1.4, 1.2]}}, "from_the_gas": {"about": "Of an ideal gas that is trapped at every collision, and then either leaves or takes this step, on 15 sites a nm².", "collisions_per_site_and_s_at_10_Pa": [3600.0, 3300.0, 3100.0], "log10_chance_per_collision": {"rev-vdW-DF2": [0.0, 0.0, 0.0], "r²SCAN+rVV10": [0.0, 0.0, 0.0], "optB88-vdW": [0.0, 0.0, 0.0], "RPBE": [0.0, 0.0, 0.0], "range": [0.0, 0.0, 0.0], "range_without_RPBE": [0.0, 0.0, 0.0]}}}, "in_rev-vdW-DF2": {"apart": {"NbBr5*": "Nb to 2 Nb and 5 Si; Br to 1 Nb (×2); Br to 1 Si (×2)", "NbBr4*": "Nb to 2 Nb and 5 Si; Br to 1 Si (×2); Br to 1 Nb (×2)", "Br*": "Br to 1 Nb and 1 Si"}, "along_the_path": {"before": {"eV_against_the_top_on_the_structures_mesh": -0.13, "parting_Nb1–Br6_Å": 2.72, "bonded": "Nb to 2 Nb and 5 Si; Br to 1 Si (×2); Br to 1 Nb (×2)"}, "top": {"eV_against_the_top_on_the_structures_mesh": 0.0, "parting_Nb1–Br6_Å": 3.16, "bonded": "Nb to 2 Nb and 5 Si; Br to 1 Si (×2); Br to 1 Nb (×2)"}, "after": {"eV_against_the_top_on_the_structures_mesh": -0.85, "parting_Nb1–Br6_Å": 4.26, "bonded": "Nb to 2 Nb and 5 Si; Br to 1 Si (×2); Br to 1 Nb; Br to 1 Nb and 1 Si"}}, "at_the_top": {"bonds_to_the_slab_Å": {"Nb1–Si(s)": [2.53, 2.87, 3.11, 3.21, 3.23], "Nb1–Nb(s)": [3.36, 3.39], "Br2–Si(s)": [2.4], "Br3–Nb(s)": [2.65], "Br5–Si(s)": [2.35], "Br6–Nb(s)": [2.65]}, "own_bonds_Å": {"Nb1–Br2": 2.82, "Nb1–Br3": 2.74, "Nb1–Br4": 2.58, "Nb1–Br5": 2.86, "Nb1–Br6": 3.16}, "bader_charge_e": -1.19, "bader_charges_e": {"Nb1": 1.31, "Br2": -0.53, "Br3": -0.47, "Br4": -0.49, "Br5": -0.56, "Br6": -0.46}, "work_function_eV": {"clean": 4.98, "with_it": 5.41}, "d_band_centre_of_the_bonded_atoms_when_clean_eV": 0.64, "largest_move_of_a_slab_atom_Å": 0.41, "wavenumbers_cm-1": "92i 41 48 51 58 83 87 94 100 112 113 144 157 161 166 177 189 223", "structure_Å": "Nb1 0.00 0.00 1.37; Br2 2.66 0.18 2.31; Br3 0.36 2.67 1.90; Br4 -0.42 0.15 3.91; Br5 0.07 -2.72 2.23; Br6 -2.96 -1.02 1.84; Si(s) 0.02 -0.02 -1.50; Nb(s) 0.85 2.54 -0.71; Nb(s) -2.39 -1.04 -0.75; Si(s) 1.82 -1.53 -0.62; Si(s) 2.77 0.95 0.04; Si(s) -0.64 -2.85 -0.01; Si(s) -1.63 1.40 0.03"}}, "doubts": ["Some of these results are doubtful; see the notes after them."], "notes_on_the_results": {"doubts": ["On PET-MAD the molecule broke as it landed in 44 of 112 tries, so it probably also has a faster way to split than this one."]}, "run_times": ["a search for a fragment's poses with the learned potential PET-MAD (93 atoms): 1,424 s on 16 vCPUs (Intel Xeon).", "a search for a step's saddles with the learned potential PET-MAD (93 atoms): 1,121 s on 16 vCPUs (AMD EPYC).", "rev-vdW-DF2 search for a saddle and its ends in our DFT code, with the learned potential PET-MAD choosing the steps, 2 runs (93 atoms): 320 to 620 s each on 16 vCPUs (AMD EPYC).", "rev-vdW-DF2 relaxation of a slab in our DFT code (87 atoms): 33 s on 16 vCPUs (AMD EPYC).", "rev-vdW-DF2 single point on a slab in our DFT code, with a search for lower electronic states, 3 runs (87 to 93 atoms): 16 to 302 s each on 16 vCPUs (AMD EPYC, Intel Xeon).", "r²SCAN+rVV10 single point on a slab in our DFT code, with a search for lower electronic states, 2 runs (87 to 93 atoms): 89 to 189 s each on 16 vCPUs (AMD EPYC, Intel Xeon).", "optB88-vdW single point on a slab in our DFT code, with a search for lower electronic states, 2 runs (87 to 93 atoms): 48 to 87 s each on 16 vCPUs (AMD EPYC, Intel Xeon).", "RPBE single point on a slab in our DFT code, with a search for lower electronic states, 2 runs (87 to 93 atoms): 24 to 97 s each on 16 vCPUs (AMD EPYC, Intel Xeon).", "searches for saddles and their ends with a learned potential, and not DFT (93 atoms): 30 s on one shared H100.", "rev-vdW-DF2 force constants of an adsorbate by finite differences in our DFT code (93 atoms): 1,692 s on 16 vCPUs (Intel Xeon)."]}